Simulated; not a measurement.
{"formula": "C14H11GdN2O11", "space_group": "P-1", "property": "Bader charges", "method": {"name": "r²SCAN+rVV10, with Bader's analysis of the density", "program": "our DFT code", "known_error": "In our tests on over 100 crystals, our DFT code's and VASP's mean charges of an element differed by 0.01 e in the median, and by about 0.3 e at most, in perchlorates, where our DFT code's match a calculation with all the electrons."}, "notes": ["Sites are numbered by element in the order of the structure's list, and are given only where an element's atoms differ by 0.05 e or more.", "A Bader charge is not an oxidation state: in a salt it's usually smaller, and in an alloy it also counts how the atoms share the space.", "Our own script averages the atoms' charges, and gives any maximum of the density on a bond between two like atoms of a non-metal or metalloid to those atoms.", "The remaining notes are on the crystal's structure and ground state.", "The gap in r²SCAN+rVV10 is typically 20 to 30% too narrow, by our tests.", "r²SCAN+rVV10 can choose the wrong magnetic order, or give one to a crystal that really has none."], "caution": "The crystal's structure or ground state is in some doubt; see the notes after the results.", "values": {"mean_charges_e": {"N": -1.31, "H": 0.45, "Gd": 2.28, "C": 0.66, "O": -1.26}, "charges_of_unlike_sites_e": {"H1": 0.64, "H2": 0.64, "H3": 0.12, "H4": 0.64, "H5": 0.63, "H6": 0.67, "H7": 0.65, "H8": 0.65, "H9": 0.11, "H10": 0.1, "H11": 0.12, "C1": 1.77, "C2": 0.58, "C3": 0.6, "C4": 0.01, "C5": 1.72, "C6": 0.02, "C7": 0.55, "C8": -0.02, "C9": 1.76, "C10": 0.56, "C11": 0.0, "C12": 1.76, "C13": -0.01, "C14": -0.01, "O1": -1.27, "O2": -1.27, "O3": -1.27, "O4": -1.25, "O5": -1.29, "O6": -1.27, "O7": -1.27, "O8": -1.24, "O9": -1.27, "O10": -1.24, "O11": -1.26}, "mean_basin_volumes_Å3": {"N": 12.6, "H": 3.1, "Gd": 13.9, "C": 8.4, "O": 15.8}}, "structure": {"cell": {"a": 8.966, "b": 9.215, "c": 9.16, "alpha": 85.79, "beta": 90.29, "gamma": 85.33}, "sites": [["N", "2i", 0.123, 0.1668, 0.1643], ["N", "2i", 0.1362, 0.8778, 0.7256], ["H", "2i", 0.0175, 0.6623, 0.5309], ["H", "2i", 0.1318, 0.4013, 0.4108], ["H", "2i", 0.3063, 0.2451, 0.6777], ["H", "2i", 0.312, 0.5049, 0.5393], ["H", "2i", 0.3227, 0.6727, 0.0634], ["H", "2i", 0.3216, 0.585, 0.3331], ["H", "2i", 0.4016, 0.386, 0.4454], ["H", "2i", 0.4173, 0.6467, 0.9272], ["H", "2i", 0.438, 0.0229, 0.5818], ["H", "2i", 0.4598, 0.883, 0.183], ["H", "2i", 0.4918, 0.1443, 0.1], ["Gd", "2i", 0.0911, 0.6294, 0.8528], ["C", "2i", 0.0577, 0.2676, 0.8263], ["C", "2i", 0.0551, 0.999, 0.7598], ["C", "2i", 0.1027, 0.0278, 0.206], ["C", "2i", 0.1198, 0.1336, 0.755], ["C", "2i", 0.221, 0.7782, 0.3031], ["C", "2i", 0.2265, 0.9235, 0.2222], ["C", "2i", 0.259, 0.2076, 0.1325], ["C", "2i", 0.2581, 0.1408, 0.6878], ["C", "2i", 0.2714, 0.3687, 0.0988], ["C", "2i", 0.2709, 0.8854, 0.6662], ["C", "2i", 0.3323, 0.0175, 0.6367], ["C", "2i", 0.3516, 0.7425, 0.6306], ["C", "2i", 0.3656, 0.9644, 0.1764], ["C", "2i", 0.3838, 0.1083, 0.131], ["O", "2i", 0.0345, 0.3708, 0.3817], ["O", "2i", 0.0406, 0.7478, 0.0776], ["O", "2i", 0.1153, 0.3841, 0.7881], ["O", "2i", 0.1347, 0.7587, 0.404], ["O", "2i", 0.1472, 0.4477, 0.0758], ["O", "2i", 0.2928, 0.6269, 0.6768], ["O", "2i", 0.3129, 0.459, 0.4451], ["O", "2i", 0.3229, 0.6788, 0.2632], ["O", "2i", 0.3225, 0.696, 0.9579], ["O", "2i", 0.3965, 0.4152, 0.0968], ["O", "2i", 0.4678, 0.7486, 0.5574]], "relaxed_in": "r²SCAN+rVV10", "starting_structure": "a measured one from the Crystallography Open Database"}, "ground_state": {"method": "r²SCAN+rVV10", "program": "our DFT code", "energy_above_hull_meV_per_atom": 159, "magnetic_order": "antiferromagnetic", "kind_of_order_is_decided_in_this_method": false}, "notes_on_the_results": {"notes": ["The basins leave out 3% of the cell, where the density is under 0.001 electrons per bohr³.", "The remaining notes are on the crystal's structure and ground state.", "The crystal's relaxation moved far from the starting structure.", "Its volume ends 6% smaller than in the measured structure from which it began. The calculation leaves out thermal and zero-point expansion.", "The magnetic order is undecided, since the lowest states are too close to rank with confidence."]}, "run_times": {"this_property": ["Our DFT code, r²SCAN+rVV10 single point with Bader charges (78 atoms, 54 k-points, spin-polarised): 6.3 min on 16 vCPUs (AMD EPYC)."]}}